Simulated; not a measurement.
{"formula": "Ca2FePtO6", "space_group": "P2_1/c", "property": "surface energy and work function", "of": {"face": "(0 0 1)", "terminations": ["Ca2O2, with 2 O at 1.53 Å beneath it as cut", "2 O, with FePt at 0.35 Å beneath it as cut"]}, "method": {"name": "r²SCAN on a slab", "program": "dft", "known_error": "In our r²SCAN tests on four faces of Fe and Ni, work functions were 0.25 to 1.0 eV too low, and Fe's mean surface energy matched measurement; other magnets' are untested."}, "notes": ["The slab was started in the crystal's magnetic order, and no other was tried at the face.", "The surface stress is rough: in our test on one face of a metal, it went from 0.8 to 1.9 N/m with the mesh and the thickness.", "The moments are sizes, for each element's outermost atoms, however deep those lie. Each is within a sphere whose radius is about 0.4 of its atom's shortest bond, so a change in that bond at the face changes the value by that alone.", "The cut breaks 20.1 Ca–O (2.32 to 2.65 Å), 3.4 Fe–O (1.90 Å) and 3.4 Pt–O (2.00 Å) bonds per nm², for the two new faces together.", "The slab's two sides differ, so its energy and stress are their means, and any pair of numbers is in the order of the terminations.", "The slab's atoms weren't shaken in DFT, so any distortion that orders the orbitals at the face may have been missed. In our tests with a U on six faces whose ions have a choice of orbitals, shaking lowered two surface energies, by 12 and 23%.", "The slab is bare and stoichiometric. A learned potential (PET-OMat) chose its cut and starting positions, from which r²SCAN relaxed it, with its middle held. A reconstruction may have been missed, and no other thickness was tried.", "The values leave out spin–orbit coupling.", "The remaining notes are on the crystal's structure and ground state.", "Without a U, r²SCAN can turn an insulating oxide or halide with moments into a metal.", "r²SCAN can give a metal moments that are too large, or that the real one lacks, and can choose the wrong order."], "caution": "Some of these results are doubtful; see the notes after them.", "values": {"mean_surface_energy_J_per_m2": 1.26, "work_function_eV": [3.4, 6.09], "mean_tensile_surface_stress_averaged_over_directions_N_per_m": 2.4, "outer_atoms_move_out_from_slab_middle_A": [{"O": {"least": -0.06, "greatest": 0.05}, "Ca": -0.24}, {"O": 0.03}], "moment_within_spheres_of_topmost_atoms_μB": [{"Fe": 3.05}, {"Fe": 3.32}], "their_moment_within_spheres_in_the_crystal_μB": [{"Fe": 3.36}, {"Fe": 3.36}]}, "structure": {"cell": {"a": 5.381, "b": 5.543, "c": 9.175, "beta": 125.19}, "sites": [["Ca", "4e", 0.2652, 0.0583, 0.7509], ["Fe", "2a", 0, 0, 0], ["Pt", "2d", 0.5, 0, 0.5], ["O", "4e", 0.1502, 0.0271, 0.2438], ["O", "4e", 0.2438, 0.7055, 0.0473], ["O", "4e", 0.3449, 0.1996, 0.0454]], "relaxed_in": "r²SCAN", "starting_structure": "a calculated one from the Alexandria database", "slab": {"atoms": 80, "thickness_A": 15.0, "surface_cell": {"a": 5.54, "b": 10.76, "gamma": 90.0}}}, "ground_state": {"method": "r²SCAN", "program": "dft", "energy_above_hull_meV_per_atom": 47, "magnetic_order": "antiferromagnetic"}, "notes_on_the_results": {"notes": ["The crystal itself has a stress across the face that comes to 0.5 N/m, so the surface stress may be off by about as much.", "In r²SCAN+U (U = 2.5 eV on Fe) the crystal is a metal. Here it's relaxed and cut without the U, which our slabs keep only for closed shells, or for magnets with a clear gap. The slab's d or f electrons may still have settled in other orbitals than the crystal's, which isn't checked directly."]}, "run_times": {"this_property": ["The learned potential PET-OMat, first guess at the structure, which DFT may not use (40 atoms): 10 s on 4 vCPUs (AMD EPYC).", "The learned potential PET-OMat, screening and relaxations of candidate slabs, 4 runs: from 1.7 min (at most 96 atoms, 1 face) to 3.5 min (at most 155 atoms, 2 faces) on 16 vCPUs (AMD EPYC), summing to 10 min.", "r²SCAN relaxation in a fixed cell, 3 runs (80 atoms, spin-polarised, cell with vacuum): from 4.8 min (21 k-points, 7 steps) to 7.8 min (28 k-points, 7 steps) on 16 vCPUs (AMD EPYC), summing to 18 min.", "r²SCAN single point, 6 runs (spin-polarised): from 2.6 min (40 atoms, 432 k-points) to 9.2 min (80 atoms, 60 k-points, cell with vacuum) on 16 vCPUs (AMD EPYC), summing to 27 min.", "r²SCAN single point with band energies (80 atoms, 36 k-points, bands at 14 k-points, spin-polarised, cell with vacuum): 8.7 min on 16 vCPUs (AMD EPYC).", "Together these used 17 vCPU-hours.", "These runs were for 3 cuts of its faces together."]}}